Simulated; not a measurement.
{"material": "amorphous Si₀.₈Ti₀.₂O₂ on monolayer MoSe₂", "family": "amorphous insulators on monolayer channels", "design": {"channel": "MoSe2", "host": "Si", "guest": "Ti", "share": 0.2, "nitrogen": 0}, "what": "one periodic stack of amorphous Si₀.₈Ti₀.₂O₂ and monolayer MoSe₂, with two interfaces", "formula": "Mo12Ti9H8O94Se24Si36", "method": "A stack is periodic, with one perfect trigonal prismatic sheet of 12 formula units between the two faces of a film of the insulator. The film was melted and quenched alone by the learned potential PET-MAD, with every mass set to 25 u, and four hydrogens on each face, which extra anions balance (two H₂O in an oxide). Restraints kept it within 21 Å, the anions apart, and each hydrogen on an anion near its face. That potential, with D3's dispersion, laid the sheet on the film and set the stack's height. Then r²SCAN+rVV10 relaxed its atoms for up to about eight steps at Γ, and r²SCAN at one other k-point lined up the sheet and the film's middle by the potentials at their atoms. The insulator's edges are medians over 6 cells of the glass alone, which PET-MAD quenched and r²SCAN relaxed. They are from PBE0 with 1/ε∞ of exact exchange, in one snapshot of PET-MAD's zero-point and 300 K vibrations. The sheet is cut from the 2H crystal, as r²SCAN+rVV10 relaxes that. Its edges are the free sheet's in HSE06, each moved as spin–orbit coupling moves r²SCAN's. The code is our DFT code, but for the crystal, the spin–orbit shifts and the glass's ε∞, which are VASP's.", "check_against_measurements": {"summary": "This method failed its check, against 20 barriers for holes by photoemission on MoS₂ and WS₂ of one or more layers. A change of insulator was 1.31 eV off (root mean square), where 0.5 was allowed and predicting no change gives 1.28. The values were 1.0 eV off, and the worst, one each of TiO₂ and ZnO, 2.5 eV. Three changes of channel on silica were 0.95 eV off, against 0.57. Six conduction edges by internal photoemission were from 0.4 eV too low to 1.4 eV too high. These figures are from before hydrogen was tethered to the anions in the melt. The channel's gap, which the barrier for electrons subtracts, is unchecked, as are the density, the permittivity and the bonds.", "properties": {}}, "caveats": ["The barriers rest on the dipoles of the film's faces, which the potential and the assumed amount of hydrogen set, and the standard errors leave that out. The potential feels no long-range field, and nothing keeps a film unpolarised. So a stack's barriers are for the film's middle, between faces whose own can differ by 2 eV. An insulator that is grown on a sheet may meet it quite differently, and its screening of the sheet's gap isn't included.", "A stack has a gap if r²SCAN gives it over 0.3 eV at its one k-point. The others are averaged in, and the mean is unsound if they are the majority.", "By our own rule, a cell is partly crystallised if its cations' strongest Bragg peak is over half a perfect crystal's. Glassy ones have 0.15 to 0.4 of it, and some lie between.", "The hybrid's gaps of these glasses can miss those of real films by about 2 eV either way. Silica's is 9.9 eV against a measured 8.9 (Afanas'ev and Stesmans, 2000).", "The quick quench leaves defects in some films, such as molecules of water, or silicon with under four anions."], "this_stack": {"electron_barrier_ev": 0.101, "hole_barrier_ev": 5.856, "r2scan_gap_at_one_k_point_ev": 0.139}, "mean_of_all_stacks": {"electron_barrier_ev": 1.26, "hole_barrier_ev": 4.698, "percent_with_a_gap": 81.25}, "partly_crystallised": false, "strongest_bragg_peak_of_the_cations": 0.155, "closest_pair_across_without_hydrogen": {"atoms": "Se–O", "angstrom": 2.95}, "hydrogens_on_no_anion": 0, "oxygens_with_two_or_more_hydrogens": 1, "silicons_with_under_four_anions": 0, "quench_ps": 13.8, "structure_from_learned_potential": {"lattice_angstrom": [[11.46, 0.0, 0.0], [-5.73, 9.924, 0.0], [0.0, 0.0, 28.347]], "sites_fractional": [["Mo", 0.1408, 0.6416, 0.0582], ["Se", 0.8079, 0.3089, 0.9987], ["Se", 0.8089, 0.3101, 0.1156], ["Mo", 0.309, 0.9772, 0.058], ["Se", 0.9759, 0.6429, 0.9991], ["Se", 0.9739, 0.6424, 0.1158], ["Mo", 0.1416, 0.143, 0.0564], ["Se", 0.8094, 0.8096, 0.9987], ["Se", 0.8077, 0.8092, 0.1156], ["Mo", 0.309, 0.4765, 0.057], ["Se", 0.9745, 0.1433, 0.9984], ["Se", 0.9746, 0.1424, 0.1145], ["Mo", 0.4763, 0.8099, 0.0574], ["Se", 0.1418, 0.477, 0.999], ["Se", 0.143, 0.4751, 0.116], ["Mo", 0.4756, 0.3096, 0.0566], ["Se", 0.1429, 0.9759, 0.9988], ["Se", 0.1415, 0.9782, 0.1155], ["Mo", 0.6421, 0.6431, 0.0571], ["Se", 0.309, 0.3103, 0.9981], ["Se", 0.3087, 0.3095, 0.114], ["Mo", 0.8082, 0.9759, 0.0569], ["Se", 0.476, 0.6432, 0.9988], ["Se", 0.4748, 0.6423, 0.1152], ["Mo", 0.6419, 0.1425, 0.0574], ["Se", 0.3061, 0.8091, 0.0006], ["Se", 0.3093, 0.8094, 0.116], ["Mo", 0.8082, 0.476, 0.0569], ["Se", 0.4751, 0.1417, 0.9989], ["Se", 0.4757, 0.1442, 0.1158], ["Mo", 0.9753, 0.8096, 0.0574], ["Se", 0.6426, 0.4769, 0.9982], ["Se", 0.6412, 0.476, 0.1151], ["Mo", 0.9751, 0.3097, 0.0571], ["Se", 0.6424, 0.9772, 0.9991], ["Se", 0.6423, 0.9758, 0.1157], ["Si", 0.5692, 0.0739, 0.4553], ["Si", 0.7257, 0.8697, 0.6391], ["O", 0.2535, 0.1988, 0.5059], ["O", 0.7924, 0.6825, 0.2768], ["Si", 0.4746, 0.422, 0.3958], ["Si", 0.0914, 0.3324, 0.6883], ["Si", 0.5512, 0.1668, 0.8367], ["O", 0.8117, 0.5314, 0.4796], ["Si", 0.5185, 0.2477, 0.6524], ["O", 0.1359, 0.9384, 0.6927], ["Si", 0.0761, 0.8995, 0.7453], ["Ti", 0.9351, 0.604, 0.7612], ["O", 0.1707, 0.5756, 0.5925], ["O", 0.3271, 0.6834, 0.6856], ["O", 0.1451, 0.7963, 0.2123], ["O", 0.4525, 0.5453, 0.6993], ["O", 0.3576, 0.3728, 0.4352], ["O", 0.4281, 0.3171, 0.3529], ["Si", 0.4469, 0.896, 0.8659], ["O", 0.5726, 0.3179, 0.8473], ["O", 0.7189, 0.5501, 0.5744], ["O", 0.1275, 0.0381, 0.5826], ["Si", 0.4794, 0.6953, 0.7013], ["Ti", 0.569, 0.3835, 0.5715], ["O", 0.4663, 0.1016, 0.7885], ["O", 0.3408, 0.7998, 0.4843], ["O", 0.7778, 0.9474, 0.7845], ["O", 0.8301, 0.4763, 0.877], ["Si", 0.1642, 0.5119, 0.2964], ["O", 0.7929, 0.3327, 0.3701], ["O", 0.5351, 0.7543, 0.7526], ["O", 0.9865, 0.207, 0.7205], ["O", 0.2215, 0.8864, 0.6157], ["Si", 0.9441, 0.1212, 0.4434], ["O", 0.396, 0.5632, 0.6106], ["O", 0.099, 0.2346, 0.4494], ["O", 0.809, 0.3792, 0.2767], ["Si", 0.4505, 0.631, 0.3385], ["O", 0.5444, 0.898, 0.8246], ["O", 0.0563, 0.7938, 0.2986], ["Si", 0.651, 0.4647, 0.4735], ["Si", 0.83, 0.2926, 0.4196], ["Si", 0.1235, 0.8954, 0.5748], ["Si", 0.1982, 0.7684, 0.8047], ["O", 0.056, 0.6092, 0.7157], ["O", 0.4696, 0.7733, 0.3564], ["O", 0.8735, 0.1817, 0.41], ["O", 0.7254, 0.7788, 0.4345], ["O", 0.7157, 0.2312, 0.8291], ["O", 0.5974, 0.5676, 0.4881], ["O", 0.1589, 0.4068, 0.2577], ["Si", 0.8783, 0.435, 0.3274], ["O", 0.1909, 0.8902, 0.5254], ["O", 0.2659, 0.7034, 0.7706], ["O", 0.971, 0.7689, 0.5783], ["O", 0.9406, 0.9981, 0.415], ["Si", 0.2002, 0.804, 0.4818], ["O", 0.6247, 0.0097, 0.7396], ["Ti", 0.3323, 0.6766, 0.6119], ["O", 0.7613, 0.7582, 0.6213], ["O", 0.3217, 0.9117, 0.2815], ["O", 0.3844, 0.3379, 0.5838], ["O", 0.5023, 0.5679, 0.3791], ["O", 0.2905, 0.5407, 0.3302], ["O", 0.5812, 0.2481, 0.6009], ["Ti", 0.9043, 0.0328, 0.737], ["Si", 0.1963, 0.6107, 0.7244], ["O", 0.8739, 0.7968, 0.3584], ["Si", 0.2513, 0.3517, 0.2316], ["Si", 0.8102, 0.7132, 0.5747], ["O", 0.1845, 0.8886, 0.7794], ["Ti", 0.2093, 0.2169, 0.5639], ["O", 0.5585, 0.7728, 0.4998], ["O", 0.3703, 0.9458, 0.6952], ["O", 0.6117, 0.6059, 0.2087], ["O", 0.213, 0.3149, 0.6644], ["O", 0.1361, 0.2154, 0.204], ["Si", 0.2366, 0.23, 0.4516], ["O", 0.9487, 0.4637, 0.5418], ["O", 0.5706, 0.7965, 0.6595], ["Si", 0.4706, 0.839, 0.5161], ["O", 0.4715, 0.8191, 0.9087], ["Si", 0.4289, 0.0333, 0.3141], ["Si", 0.6692, 0.7291, 0.4869], ["Si", 0.6327, 0.5955, 0.2639], ["Si", 0.5882, 0.9264, 0.3634], ["O", 0.7332, 0.9599, 0.5941], ["O", 0.4891, 0.0523, 0.8773], ["O", 0.5348, 0.3965, 0.6538], ["O", 0.4317, 0.8146, 0.5706], ["Si", 0.8146, 0.8704, 0.3904], ["Si", 0.1743, 0.7867, 0.2681], ["Si", 0.446, 0.305, 0.2967], ["O", 0.1807, 0.65, 0.274], ["O", 0.1145, 0.3055, 0.5625], ["O", 0.5937, 0.2202, 0.6953], ["O", 0.4682, 0.1761, 0.2893], ["O", 0.0432, 0.6473, 0.8131], ["Ti", 0.5107, 0.0701, 0.7307], ["O", 0.3624, 0.4568, 0.1977], ["Si", 0.9424, 0.5144, 0.4898], ["O", 0.9448, 0.4155, 0.4493], ["O", 0.5731, 0.3411, 0.5108], ["Ti", 0.021, 0.3882, 0.5822], ["O", 0.606, 0.4258, 0.4193], ["O", 0.0391, 0.012, 0.7607], ["O", 0.6976, 0.2223, 0.454], ["O", 0.9345, 0.7552, 0.745], ["O", 0.8457, 0.2245, 0.5695], ["O", 0.8827, 0.575, 0.3408], ["O", 0.5614, 0.0184, 0.3257], ["Si", 0.305, 0.0238, 0.4157], ["O", 0.1997, 0.8726, 0.4323], ["O", 0.3157, 0.2932, 0.2713], ["O", 0.5839, 0.4387, 0.2796], ["O", 0.1634, 0.4575, 0.7259], ["O", 0.2347, 0.1139, 0.4192], ["O", 0.8185, 0.7199, 0.838], ["Ti", 0.7644, 0.0714, 0.5442], ["Si", 0.6212, 0.9009, 0.7773], ["O", 0.5424, 0.6463, 0.2931], ["O", 0.5771, 0.9764, 0.4163], ["Ti", 0.3896, 0.4305, 0.6482], ["O", 0.0122, 0.3617, 0.647], ["O", 0.0259, 0.4478, 0.3269], ["Si", 0.9017, 0.7127, 0.3182], ["O", 0.4334, 0.0805, 0.4519], ["O", 0.8261, 0.9483, 0.6827], ["O", 0.0753, 0.6565, 0.4813], ["O", 0.7279, 0.9222, 0.3598], ["O", 0.7843, 0.7808, 0.5278], ["O", 0.3547, 0.0233, 0.3634], ["O", 0.864, 0.0725, 0.4938], ["O", 0.783, 0.4604, 0.7832], ["Si", 0.7363, 0.3851, 0.8342], ["O", 0.2883, 0.8192, 0.8514], ["Si", 0.27, 0.9759, 0.6634], ["O", 0.3573, 0.1371, 0.6536], ["O", 0.5786, 0.0078, 0.5082], ["H", 0.1233, 0.8649, 0.2046], ["H", 0.5093, 0.5459, 0.2019], ["H", 0.0487, 0.1763, 0.2184], ["H", 0.7266, 0.3808, 0.271], ["H", 0.8089, 0.7886, 0.8217], ["H", 0.4152, 0.7999, 0.9362], ["H", 0.9092, 0.5594, 0.8679], ["H", 0.751, 0.6878, 0.8624]]}, "structure_after_r2scan": {"lattice_angstrom": [[11.46, 0.0, 0.0], [-5.73, 9.924, 0.0], [0.0, 0.0, 28.347]], "sites_fractional": [["Mo", 0.1265, 0.6173, 0.0573], ["Se", 0.7942, 0.2855, 0.9982], ["Se", 0.7948, 0.2863, 0.1156], ["Mo", 0.2947, 0.9532, 0.0571], ["Se", 0.961, 0.6185, 0.9982], ["Se", 0.96, 0.6181, 0.1157], ["Mo", 0.128, 0.1196, 0.0563], ["Se", 0.7952, 0.7855, 0.9979], ["Se", 0.7941, 0.785, 0.1153], ["Mo", 0.2949, 0.4526, 0.0565], ["Se", 0.9612, 0.1196, 0.9979], ["Se", 0.9606, 0.1184, 0.1149], ["Mo", 0.4625, 0.7864, 0.0562], ["Se", 0.1275, 0.4522, 0.9982], ["Se", 0.1289, 0.4516, 0.1159], ["Mo", 0.4614, 0.2857, 0.0562], ["Se", 0.128, 0.9525, 0.9982], ["Se", 0.1277, 0.9536, 0.1153], ["Mo", 0.628, 0.6189, 0.0564], ["Se", 0.2947, 0.286, 0.9976], ["Se", 0.2954, 0.2859, 0.1146], ["Mo", 0.795, 0.9522, 0.0565], ["Se", 0.4616, 0.6188, 0.9977], ["Se", 0.4615, 0.62, 0.1146], ["Mo", 0.6282, 0.1194, 0.0571], ["Se", 0.2916, 0.7847, 0.9994], ["Se", 0.2957, 0.7854, 0.1152], ["Mo", 0.794, 0.4522, 0.0566], ["Se", 0.4615, 0.1185, 0.9982], ["Se", 0.4613, 0.1199, 0.1156], ["Mo", 0.9614, 0.7854, 0.0568], ["Se", 0.6282, 0.4524, 0.9977], ["Se", 0.6269, 0.452, 0.1152], ["Mo", 0.9612, 0.2859, 0.0568], ["Se", 0.6303, 0.9548, 0.9984], ["Se", 0.6284, 0.952, 0.1155], ["Si", 0.5724, 0.0806, 0.4559], ["Si", 0.7303, 0.8799, 0.64], ["O", 0.2618, 0.2082, 0.5074], ["O", 0.7916, 0.6853, 0.2781], ["Si", 0.4768, 0.4278, 0.396], ["Si", 0.0907, 0.343, 0.69], ["Si", 0.5595, 0.1691, 0.8343], ["O", 0.8151, 0.54, 0.4806], ["Si", 0.5249, 0.2588, 0.653], ["O", 0.1434, 0.9569, 0.6903], ["Si", 0.0784, 0.9114, 0.7419], ["Ti", 0.9361, 0.6219, 0.7639], ["O", 0.1754, 0.5811, 0.5932], ["O", 0.3309, 0.6936, 0.6861], ["O", 0.1438, 0.7926, 0.2134], ["O", 0.451, 0.5518, 0.7013], ["O", 0.3625, 0.3787, 0.4367], ["O", 0.4278, 0.3193, 0.3545], ["Si", 0.4501, 0.9046, 0.867], ["O", 0.5968, 0.3259, 0.8425], ["O", 0.72, 0.5612, 0.5754], ["O", 0.1293, 0.0466, 0.583], ["Si", 0.4819, 0.7034, 0.7024], ["Ti", 0.5716, 0.394, 0.5705], ["O", 0.4655, 0.1023, 0.7876], ["O", 0.342, 0.8054, 0.4862], ["O", 0.7805, 0.9515, 0.7855], ["O", 0.8535, 0.4625, 0.8696], ["Si", 0.1639, 0.5153, 0.2987], ["O", 0.7944, 0.3417, 0.3731], ["O", 0.5388, 0.7607, 0.7537], ["O", 0.9862, 0.22, 0.7232], ["O", 0.2242, 0.894, 0.6147], ["Si", 0.9478, 0.1273, 0.4438], ["O", 0.4011, 0.5705, 0.6119], ["O", 0.1027, 0.2391, 0.452], ["O", 0.8109, 0.3852, 0.2793], ["Si", 0.4516, 0.6367, 0.3394], ["O", 0.5459, 0.9057, 0.8247], ["O", 0.057, 0.7997, 0.2996], ["Si", 0.6551, 0.4745, 0.4733], ["Si", 0.834, 0.3006, 0.4215], ["Si", 0.1265, 0.9046, 0.5742], ["Si", 0.2043, 0.7848, 0.8041], ["O", 0.062, 0.6308, 0.7179], ["O", 0.471, 0.7785, 0.3586], ["O", 0.8792, 0.1913, 0.4113], ["O", 0.7276, 0.7896, 0.4352], ["O", 0.7192, 0.2179, 0.8211], ["O", 0.6016, 0.5767, 0.4887], ["O", 0.1551, 0.4083, 0.2605], ["Si", 0.8804, 0.4422, 0.3298], ["O", 0.1941, 0.9022, 0.5245], ["O", 0.2736, 0.7191, 0.7707], ["O", 0.9743, 0.7774, 0.5773], ["O", 0.9442, 0.0055, 0.4148], ["Si", 0.2027, 0.8114, 0.4823], ["O", 0.629, 0.0136, 0.7387], ["Ti", 0.3359, 0.6831, 0.613], ["O", 0.77, 0.7714, 0.6223], ["O", 0.3209, 0.9168, 0.2825], ["O", 0.3889, 0.3467, 0.5855], ["O", 0.5042, 0.5738, 0.3802], ["O", 0.2916, 0.5445, 0.3321], ["O", 0.5909, 0.2658, 0.6015], ["Ti", 0.9057, 0.0441, 0.7383], ["Si", 0.1988, 0.6258, 0.7252], ["O", 0.8745, 0.8017, 0.3594], ["Si", 0.247, 0.3525, 0.2337], ["Si", 0.8139, 0.7242, 0.575], ["O", 0.1848, 0.8989, 0.7767], ["Ti", 0.214, 0.2262, 0.5647], ["O", 0.5593, 0.7787, 0.5011], ["O", 0.3735, 0.9526, 0.694], ["O", 0.6094, 0.6082, 0.2098], ["O", 0.2126, 0.3239, 0.6669], ["O", 0.132, 0.2151, 0.2073], ["Si", 0.2412, 0.2361, 0.4528], ["O", 0.9493, 0.4737, 0.5445], ["O", 0.5753, 0.8026, 0.6606], ["Si", 0.4726, 0.846, 0.5175], ["O", 0.4652, 0.8176, 0.9076], ["Si", 0.4298, 0.0384, 0.3141], ["Si", 0.6718, 0.7383, 0.4872], ["Si", 0.6317, 0.6002, 0.2646], ["Si", 0.5894, 0.9321, 0.3636], ["O", 0.7347, 0.969, 0.5952], ["O", 0.5007, 0.0632, 0.8772], ["O", 0.5349, 0.4039, 0.6581], ["O", 0.4364, 0.8227, 0.5723], ["Si", 0.8169, 0.8781, 0.3902], ["Si", 0.1739, 0.7904, 0.2689], ["Si", 0.4446, 0.3091, 0.2978], ["O", 0.1812, 0.655, 0.2779], ["O", 0.1196, 0.3146, 0.5637], ["O", 0.5979, 0.2259, 0.6952], ["O", 0.4701, 0.182, 0.2902], ["O", 0.0513, 0.6623, 0.8138], ["Ti", 0.5148, 0.0746, 0.7301], ["O", 0.3611, 0.4601, 0.2019], ["Si", 0.9448, 0.5223, 0.4918], ["O", 0.9481, 0.4214, 0.4525], ["O", 0.5757, 0.3499, 0.5104], ["Ti", 0.0226, 0.3947, 0.5831], ["O", 0.6106, 0.435, 0.4193], ["O", 0.0439, 0.0252, 0.7588], ["O", 0.7021, 0.2283, 0.4564], ["O", 0.9366, 0.77, 0.7391], ["O", 0.8492, 0.2313, 0.5682], ["O", 0.885, 0.5822, 0.3428], ["O", 0.5624, 0.023, 0.3258], ["Si", 0.3086, 0.0298, 0.4161], ["O", 0.2039, 0.8774, 0.4322], ["O", 0.3116, 0.2936, 0.274], ["O", 0.5821, 0.4443, 0.2822], ["O", 0.1629, 0.4715, 0.726], ["O", 0.236, 0.1176, 0.4211], ["O", 0.8123, 0.6696, 0.8172], ["Ti", 0.7662, 0.0769, 0.5439], ["Si", 0.6245, 0.9077, 0.7783], ["O", 0.5453, 0.6551, 0.2946], ["O", 0.5809, 0.9842, 0.4168], ["Ti", 0.3904, 0.4368, 0.6506], ["O", 0.0106, 0.3673, 0.6476], ["O", 0.0267, 0.4526, 0.3303], ["Si", 0.9026, 0.718, 0.3187], ["O", 0.4363, 0.087, 0.453], ["O", 0.8307, 0.9619, 0.6832], ["O", 0.0776, 0.6643, 0.4835], ["O", 0.7305, 0.9306, 0.36], ["O", 0.7864, 0.7912, 0.5284], ["O", 0.3595, 0.0307, 0.3643], ["O", 0.8656, 0.0757, 0.4939], ["O", 0.804, 0.4511, 0.776], ["Si", 0.7555, 0.3767, 0.8271], ["O", 0.2938, 0.8404, 0.8503], ["Si", 0.2758, 0.9855, 0.662], ["O", 0.3647, 0.1457, 0.6511], ["O", 0.5801, 0.0138, 0.509], ["H", 0.1272, 0.8615, 0.2013], ["H", 0.5057, 0.5482, 0.2035], ["H", 0.0407, 0.1908, 0.2143], ["H", 0.7318, 0.3912, 0.2717], ["H", 0.8137, 0.7535, 0.8113], ["H", 0.4068, 0.7924, 0.9351], ["H", 0.945, 0.5313, 0.8628], ["H", 0.809, 0.6569, 0.8509]]}, "definitions": "The barrier for holes is the channel's valence edge less the insulator's, and that for electrons is the insulator's conduction edge less the channel's. By our own rule, the glass's valence edge passes over one filled level for every 20 anions, which in oxides usually puts it 0.2 to 0.7 eV under the highest, and with nitrogen can put it further. Its conduction edge passes over up to as many empty levels that are spread over fewer than ten atoms.", "run_times": ["r²SCAN and HSE06 on the channel in our DFT code, 2 runs (3 to 12 atoms): 10 to 58 s each on 16 vCPUs (AMD EPYC).", "melt, quench and vibrations of the glass with PET-MAD, 6 runs (120 atoms): 1,881 to 2,859 s each on 4 vCPUs (AMD EPYC).", "r²SCAN relaxation of the glass in our DFT code, 6 runs (120 atoms): 203 to 392 s each on 16 vCPUs (AMD EPYC).", "levels of the glass in our DFT code, once with HSE06 and twice with dielectric-dependent PBE0, 6 runs (120 atoms): 291 to 526 s each on 16 vCPUs (AMD EPYC, Intel Xeon).", "melt and quench of the film with PET-MAD, 16 runs (147 atoms): 1,664 to 4,268 s each on 4 vCPUs (AMD EPYC).", "relaxation of the sheet on the film with PET-MAD and D3, 16 runs (183 atoms): 338 to 1,310 s each on 4 vCPUs (AMD EPYC).", "r²SCAN+rVV10 relaxation of the stack in our DFT code, 16 runs (183 atoms): 90 to 190 s each on 16 vCPUs (AMD EPYC, Intel Xeon)."]}